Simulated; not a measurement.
{"layers_of": "EtCp", "formula": "C7H9", "series": "Only the coverage changes.", "abbreviations": {"EtCp": "ethylcyclopentadienyl, C7H9"}, "face": "IrAl(110)", "about": "Part of a network of reactions for the thermal atomic layer deposition of IrAl on itself. The slab was cut from the crystal at rev-vdW-DF2's lattice (a = 3.006 Å), and is 6.5 Å thick, with its lowest 50% of atoms held and Al and Ir outermost. In rev-vdW-DF2 it had the lowest surface energy, by only 1 to 3%, of 8 endings of 5 low-index faces that aren't polar, each in its smallest cell, at chemical potentials midway between those of the film's equilibria with its two neighbouring solids. In rev-vdW-DF2's tests of this slab with Cl, CO and an adatom, a finer k-mesh than the energies' moved an energy of adsorption by up to 0.04 eV (2.2%), a wider cell (where the site was the same) by 0.02 eV (1.0%), and more held layers by 0.08 eV (4.1%), where the percentages are of those energies' mean size.", "method": "Plane-wave PAW DFT in our DFT code. rev-vdW-DF2 made the structures and vibrations, from starts that learned potentials proposed, and r²SCAN+rVV10, optB88-vdW and RPBE are single points on those structures. optB88-vdW is close kin to rev-vdW-DF2, so their agreement shows little. RPBE has no dispersion, so it binds large fragments too weakly, to the slab and to each other. A star marks what is adsorbed. Energies are electronic, with no zero-point energy unless they say so. PET-MAD ran with D3 dispersion. The slab is Al56Ir56, with its lowest 56 atoms held, in a cell of 1.79 nm² by 27.5 Å, with a dipole correction. Its k-mesh is 2×2 shifted for structures and 2×2 shifted for energies, which are extrapolated from a Gaussian smearing of 0.2 eV. Each energy had a search for lower electronic states. rev-vdW-DF2's also tested for a magnet, and the other methods have spin only where it found one. Each layer is the lowest that was found with every copy whole and touching the slab, and with no atom of the slab over about 1.8 Å from its site. It has to repeat with the cell, so an order that doesn't fit is missed. Copies may not come within bonding distance, of about 1.25 single bonds, except by metal, Si or B atoms, or as bare P. Nothing here tests a layer against breaking up, or against a compound of the film. The cell holds only a few copies, and some counts can't pack evenly in it. So where the binding jumps, and by how much, depends on the cell as well as on the ligand. ", "known_errors": ["Against 9 binding energies of H, O and small molecules on Ru, Rh and Ir, derived from measurements, the mean absolute error was 0.33 eV (29% of the mean size) in rev-vdW-DF2, 0.49 (43%) in r²SCAN+rVV10, 0.33 (29%) in optB88-vdW and 0.29 (25%) in RPBE. In rev-vdW-DF2, all of them were too strong. RPBE's error is mostly that of NH₃ and two alkanes, which it binds too weakly or not at all. In rev-vdW-DF2, 7 differences between them of over 0.2 eV (0.61 on average) were 25% off, and 100% had the right sign. So rev-vdW-DF2 missed our pass mark (0.2 eV and 25%, with differences under 50% off and 85% right in sign). Trends between faces are barely tested. No measured case had a halogen, a precursor or a large ligand, or was on Mo or a compound.", "Against the 7 densest layers seen in vacuum on Ru and Rh, the mean absolute error was 0.10 of a layer (17% of the mean size) in rev-vdW-DF2, 0.14 (23%) in r²SCAN+rVV10, 0.10 (17%) in optB88-vdW and 0.08 (14%) in RPBE. Ours end where one more molecule binds by under 30 kT, partly at assumed temperatures, and Cl's and Br's were 56% and 31% too dense in rev-vdW-DF2, though slow sticking may limit the measured ones. Against 2 measured falls of binding with coverage on Ru, the mean absolute error was 0.18 eV (41% of the mean size) in rev-vdW-DF2, 0.15 (34%) in r²SCAN+rVV10, 0.18 (40%) in optB88-vdW and 0.07 (16%) in RPBE. So rev-vdW-DF2 met our pass mark (20% in the layers, and 0.2 eV and 50% in the falls). No measured case was of a large ligand, or on Mo or a compound.", "For 42 random fragments and faces, a search twice as long from another seed differed by 0.010 eV a copy on average over 216 counts (4% of their mean change with coverage), and 0.24 at worst, where no atom of the slab had moved by over 0.8 Å. Where one had, it was 0.037 eV a copy on average over 69 counts (11% of their mean change with coverage), and 0.23 at worst.", "In 54 random cases with no spin in the narrower cells, VASP's r²SCAN+rVV10 gave the changes in a copy's mean energy with coverage within 0.011 eV of this program's on average (2.4% of their mean size), and 0.05 eV at worst."], "search": "At each count the learned potential PET-MAD began 48 to 96 relaxations, of ordered and random arrangements and of changes to the lowest. Another learned potential also ranked the lowest, with short anneals. DFT relaxed up to 5 of each count, and a lower one may exist.", "reaction": "7 CH4(g) → (EtCp)* + 9.5 H2(g)", "how_to_read": "A further copy's energy is the mean for those added since the row before. Structures have z from the clean slab's highest atom, and leave out H. Distances between copies leave out H.", "clean_face_in_rev-vdW-DF2": {"sides_Å": [[14.73, 0.0], [-4.91, 12.15]], "repeats_of_its_smallest_cell": 14, "work_function_eV": 5.18, "highest_atoms_Å": "Al 8.59 8.68 -2.24; Al 11.04 5.21 -2.24; Al 13.50 1.74 -2.24; Al 6.14 6.94 -2.23; Al 8.59 3.47 -2.24; Al 11.05 0.00 -2.24; Al 1.23 8.68 -2.24; Al 3.68 5.21 -2.24; Al 6.14 1.74 -2.24; Al 3.68 10.41 -2.24; Al -1.23 6.94 -2.24; Al 1.23 3.47 -2.24; Al 3.68 0.00 -2.24; Al -3.68 10.42 -2.24; Ir 6.14 9.55 -2.31; Ir 8.59 6.08 -2.31; Ir 11.04 2.60 -2.31; Ir 3.68 7.81 -2.31; Ir 6.14 4.34 -2.31; Ir 8.59 0.87 -2.31; Ir -1.23 9.55 -2.31; Ir 1.23 6.08 -2.31; Ir 3.68 2.60 -2.31; Ir 1.23 11.28 -2.31; Ir 11.05 7.81 -2.31; Ir -1.23 4.34 -2.31; Ir 1.23 0.87 -2.31; Ir 8.59 11.28 -2.31; Al 7.36 10.42 0.00; Al 9.82 6.94 0.00; Al 12.27 3.47 0.00; Al 4.91 8.68 0.00; Al 7.36 5.21 0.00; Al 9.82 1.74 0.00; Al 0.00 10.41 0.00; Al 2.45 6.94 0.00; Al 4.91 3.47 0.00; Al 7.36 0.00 0.00; Al -2.45 8.68 0.00; Al 0.00 5.21 0.00; Al 2.45 1.74 0.00; Al 0.00 0.00 0.00; Ir 7.36 7.81 -0.23; Ir 9.82 4.34 -0.23; Ir 12.27 0.87 -0.23; Ir 4.91 6.07 -0.23; Ir 7.36 2.60 -0.23; Ir 4.91 11.28 -0.23; Ir 0.00 7.81 -0.23; Ir 2.46 4.34 -0.23; Ir 4.91 0.87 -0.23; Ir 2.45 9.55 -0.23; Ir -2.45 6.08 -0.23; Ir 0.00 2.60 -0.23; Ir -2.45 11.28 -0.23; Ir 9.82 9.55 -0.23"}, "layers": [{"copies": 1, "per_nm²": 0.6, "each_further_copy_eV": {"rev-vdW-DF2": 5.65, "r²SCAN+rVV10": 6.36, "optB88-vdW": 5.73, "RPBE": 7.93, "range": "2.28 eV, 36% of their mean size (0.71 eV without RPBE)", "signs": "agree"}, "in_rev-vdW-DF2": {"copies_by_their_bonds": {"C to 1 Ir (×3)": 1}, "bonds_to_the_slab_Å": {"C–Ir": "2.21 to 2.31"}, "mean_bader_charge_e": -0.35, "work_function_eV": 4.67, "largest_move_of_a_slab_atom_Å": 0.18, "structure_Å": "C 3.94 10.35 3.61; C 5.32 10.14 2.99; C 5.61 8.75 2.55; C 6.95 8.26 2.18; C 6.84 6.84 1.94; C 5.39 6.46 2.00; C 4.72 7.70 2.44"}}, {"copies": 2, "per_nm²": 1.1, "each_further_copy_eV": {"rev-vdW-DF2": 5.72, "r²SCAN+rVV10": 6.36, "optB88-vdW": 5.84, "RPBE": 8.19, "range": "2.47 eV, 38% of their mean size (0.64 eV without RPBE)", "signs": "agree"}, "mean_of_all_copies_eV": {"rev-vdW-DF2": 5.68, "r²SCAN+rVV10": 6.36, "optB88-vdW": 5.79, "RPBE": 8.06}, "in_rev-vdW-DF2": {"copies_by_their_bonds": {"C to 1 Ir (×3)": 1, "C to 1 Al; C to 1 Ir (×4)": 1}, "bonds_to_the_slab_Å": {"C–Al": "2.08", "C–Ir": "2.21 to 2.30"}, "to_the_nearest_other_copy_Å": "3.77", "mean_bader_charge_e": -0.59, "work_function_eV": 4.28, "largest_move_of_a_slab_atom_Å": 0.2, "structure_Å": "C 1.27 3.21 3.65; C 0.99 1.83 3.06; C 2.20 1.10 2.58; C 2.20 -0.32 2.19; C 3.57 -0.71 1.95; C 4.42 0.53 2.00; C 3.49 1.58 2.46; C 9.74 4.92 3.15; C 10.17 6.38 3.14; C 9.54 7.23 2.05; C 10.01 8.66 1.95; C 8.88 9.56 1.95; C 7.63 8.72 1.95; C 8.05 7.33 1.97"}}, {"copies": 3, "per_nm²": 1.7, "each_further_copy_eV": {"rev-vdW-DF2": 5.83, "r²SCAN+rVV10": 6.64, "optB88-vdW": 5.8, "RPBE": 7.95, "range": "2.15 eV, 33% of their mean size (0.84 eV without RPBE)", "signs": "agree"}, "mean_of_all_copies_eV": {"rev-vdW-DF2": 5.73, "r²SCAN+rVV10": 6.46, "optB88-vdW": 5.79, "RPBE": 8.02}, "in_rev-vdW-DF2": {"copies_by_their_bonds": {"C to 1 Ir (×3)": 2, "C to 1 Al; C to 1 Ir (×3)": 1}, "bonds_to_the_slab_Å": {"C–Al": "2.55", "C–Ir": "2.21 to 2.31"}, "to_the_nearest_other_copy_Å": "4.01 to 4.07", "mean_bader_charge_e": -0.43, "work_function_eV": 3.98, "largest_move_of_a_slab_atom_Å": 0.19, "structure_Å": "C 5.77 7.00 3.65; C 4.38 7.23 3.05; C 4.14 8.63 2.60; C 2.81 9.14 2.19; C 2.95 10.55 1.93; C 4.41 10.90 2.00; C 5.05 9.66 2.48; C 3.37 0.07 3.65; C 1.99 0.28 3.04; C 1.72 1.68 2.59; C 0.39 2.17 2.19; C 0.51 3.59 1.93; C 1.96 3.95 2.00; C 2.62 2.72 2.47; C 11.44 8.07 4.55; C 11.38 8.06 3.02; C 10.91 6.74 2.50; C 11.80 5.66 2.01; C 10.92 4.44 1.92; C 9.55 4.87 2.13; C 9.60 6.29 2.50"}}, {"copies": 4, "per_nm²": 2.2, "each_further_copy_eV": {"rev-vdW-DF2": 5.9, "r²SCAN+rVV10": 6.72, "optB88-vdW": 5.85, "RPBE": 8.59, "range": "2.74 eV, 41% of their mean size (0.87 eV without RPBE)", "signs": "agree"}, "mean_of_all_copies_eV": {"rev-vdW-DF2": 5.77, "r²SCAN+rVV10": 6.52, "optB88-vdW": 5.81, "RPBE": 8.16}, "in_rev-vdW-DF2": {"copies_by_their_bonds": {"C to 1 Ir (×3)": 4}, "bonds_to_the_slab_Å": {"C–Ir": "2.23 to 2.28"}, "to_the_nearest_other_copy_Å": "3.84", "mean_bader_charge_e": -0.45, "work_function_eV": 3.82, "largest_move_of_a_slab_atom_Å": 0.17, "structure_Å": "C 2.92 6.25 3.69; C 3.39 7.58 3.09; C 4.80 7.55 2.59; C 5.67 8.63 2.59; C 7.00 8.20 2.14; C 6.93 6.78 1.91; C 5.49 6.37 2.03; C -4.44 6.27 3.70; C -3.97 7.59 3.09; C -2.56 7.56 2.59; C -1.69 8.63 2.59; C -0.36 8.20 2.14; C -0.44 6.78 1.91; C -1.88 6.37 2.03; C 1.99 2.41 3.70; C 1.52 1.09 3.09; C 0.11 1.12 2.59; C -0.77 0.05 2.59; C -2.10 0.48 2.14; C -2.02 1.90 1.91; C -0.58 2.31 2.03; C 9.35 2.43 3.69; C 8.88 1.10 3.09; C 7.47 1.12 2.59; C 6.61 0.05 2.59; C 5.27 0.47 2.14; C 5.35 1.90 1.91; C 6.79 2.31 2.03"}}, {"copies": 5, "per_nm²": 2.8, "each_further_copy_eV": {"rev-vdW-DF2": 6.88, "r²SCAN+rVV10": 7.51, "optB88-vdW": 6.91, "RPBE": 9.63, "range": "2.75 eV, 36% of their mean size (0.63 eV without RPBE)", "signs": "agree"}, "mean_of_all_copies_eV": {"rev-vdW-DF2": 6.0, "r²SCAN+rVV10": 6.72, "optB88-vdW": 6.03, "RPBE": 8.46}, "in_rev-vdW-DF2": {"copies_by_their_bonds": {"C to 1 Al; C to 1 Ir (×4)": 3, "C to 1 Ir": 1, "C to 1 Ir (×3)": 1}, "bonds_to_the_slab_Å": {"C–Al": "2.06", "C–Ir": "2.18 to 2.30"}, "to_the_nearest_other_copy_Å": "3.27 to 3.62", "mean_bader_charge_e": -0.69, "work_function_eV": 3.92, "largest_move_of_a_slab_atom_Å": 0.28, "structure_Å": "C 12.14 3.18 4.56; C 12.54 2.78 3.13; C 11.95 3.67 2.05; C 12.44 5.07 1.97; C 11.34 6.01 1.95; C 10.08 5.19 1.94; C 10.47 3.80 1.95; C 5.04 11.24 3.94; C 4.92 9.79 4.41; C 5.74 8.82 3.62; C 5.64 7.37 3.72; C 6.52 6.80 2.85; C 7.28 7.85 2.13; C 6.72 9.10 2.70; C -3.90 12.52 4.24; C -3.73 12.80 2.74; C -3.56 11.51 1.95; C -2.36 10.69 1.99; C -2.71 9.24 2.09; C -4.21 9.22 1.99; C -4.73 10.56 1.91; C 5.29 3.09 4.71; C 4.70 3.64 3.41; C 5.25 2.98 2.15; C 4.86 1.55 1.98; C 6.03 0.69 1.89; C 7.23 1.59 1.89; C 6.75 2.96 1.99; C 0.90 5.46 4.52; C 1.67 5.62 3.20; C 1.54 6.99 2.62; C 2.55 7.92 2.46; C 2.01 9.20 1.95; C 0.54 8.96 1.86; C 0.28 7.58 2.16"}}, {"copies": 7, "per_nm²": 3.9, "each_further_copy_eV": {"rev-vdW-DF2": 6.92, "r²SCAN+rVV10": 7.58, "optB88-vdW": 6.82, "RPBE": 9.56, "range": "2.74 eV, 35% of their mean size (0.76 eV without RPBE)", "signs": "agree"}, "mean_of_all_copies_eV": {"rev-vdW-DF2": 6.26, "r²SCAN+rVV10": 6.97, "optB88-vdW": 6.25, "RPBE": 8.77}, "in_rev-vdW-DF2": {"copies_by_their_bonds": {"C to 1 Al and 1 Ir; C to 1 Ir (×2)": 7}, "bonds_to_the_slab_Å": {"C–Al": "2.31 to 2.40", "C–Ir": "2.19 to 2.44"}, "to_the_nearest_other_copy_Å": "3.19 to 3.35", "mean_bader_charge_e": -0.48, "work_function_eV": 3.52, "largest_move_of_a_slab_atom_Å": 0.23, "structure_Å": "C 2.05 10.57 5.48; C 1.91 11.51 4.27; C 2.81 11.09 3.14; C 2.66 9.85 2.39; C 3.93 9.56 1.77; C 4.79 10.77 1.93; C 4.04 11.63 2.83; C -3.63 13.05 4.99; C -3.42 12.03 3.87; C -2.27 12.30 2.96; C -1.77 11.29 2.01; C -0.36 11.71 1.72; C -0.21 13.07 2.20; C -1.39 13.35 3.01; C 12.09 2.38 5.61; C 11.51 2.72 4.23; C 12.45 2.31 3.12; C 12.33 1.08 2.35; C 13.61 0.81 1.75; C 14.47 2.02 1.96; C 13.68 2.87 2.85; C 6.28 4.63 5.03; C 6.39 3.55 3.95; C 7.52 3.73 2.98; C 7.99 2.68 2.05; C 9.41 3.06 1.74; C 9.60 4.43 2.19; C 8.44 4.76 3.01; C 1.87 5.12 5.48; C 1.56 6.00 4.26; C 2.50 5.70 3.12; C 2.45 4.48 2.32; C 3.77 4.30 1.75; C 4.55 5.56 1.99; C 3.69 6.34 2.89; C -2.93 6.51 5.32; C -3.39 7.21 4.03; C -2.27 7.25 3.02; C -1.94 6.15 2.09; C -0.52 6.39 1.72; C -0.15 7.71 2.19; C -1.24 8.15 3.04; C 6.57 10.42 5.16; C 6.35 9.20 4.26; C 7.35 9.06 3.15; C 7.40 7.87 2.29; C 8.74 7.81 1.75; C 9.42 9.11 2.03; C 8.49 9.79 2.95"}}, {"copies": 8, "per_nm²": 4.5, "each_further_copy_eV": {"rev-vdW-DF2": 10.79, "r²SCAN+rVV10": 12.25, "optB88-vdW": 10.05, "RPBE": 12.53, "range": "2.48 eV, 22% of their mean size (2.20 eV without RPBE)", "signs": "agree"}, "mean_of_all_copies_eV": {"rev-vdW-DF2": 6.83, "r²SCAN+rVV10": 7.63, "optB88-vdW": 6.73, "RPBE": 9.24}, "in_rev-vdW-DF2": {"copies_by_their_bonds": {"C to 1 Ir": 6, "C to 1 Al and 1 Ir; C to 1 Ir (×2)": 2}, "bonds_to_the_slab_Å": {"C–Al": "2.30 to 2.43", "C–Ir": "2.18 to 2.39"}, "to_the_nearest_other_copy_Å": "2.94 to 3.29", "mean_bader_charge_e": -0.33, "work_function_eV": 3.99, "largest_move_of_a_slab_atom_Å": 0.2, "structure_Å": "C 5.41 8.41 6.19; C 6.29 7.34 5.52; C 6.80 7.81 4.19; C 6.32 7.54 2.94; C 6.97 8.45 1.95; C 7.97 9.19 2.76; C 7.84 8.82 4.07; C 0.22 7.67 6.60; C 0.69 6.82 5.41; C 0.60 7.56 4.12; C -0.23 7.32 3.06; C -0.14 8.41 2.06; C 0.91 9.31 2.65; C 1.33 8.78 3.84; C -0.25 -0.88 6.22; C 0.83 -1.70 5.49; C 1.29 -1.11 4.18; C 1.56 -1.72 2.99; C 2.35 -0.82 2.12; C 2.36 0.45 2.89; C 1.75 0.26 4.09; C 11.98 2.02 6.03; C 12.22 2.94 4.83; C 13.06 2.34 3.73; C 13.99 3.01 2.96; C 14.62 2.10 2.01; C 13.98 0.80 2.29; C 13.07 0.96 3.32; C 2.97 3.07 6.02; C 3.60 4.36 5.51; C 3.15 4.80 4.14; C 2.39 4.13 3.21; C 2.09 5.01 2.06; C 2.77 6.28 2.43; C 3.41 6.13 3.63; C 7.37 4.10 4.63; C 6.54 4.29 3.35; C 6.23 2.99 2.69; C 7.20 2.19 1.93; C 6.54 0.89 1.72; C 5.18 0.98 2.16; C 5.06 2.29 2.80; C 3.11 11.79 6.36; C 2.56 11.95 4.93; C 3.64 11.93 3.89; C 4.01 10.96 2.98; C 5.10 11.46 2.12; C 5.32 12.84 2.61; C 4.49 13.08 3.67; C 11.54 6.68 5.18; C 11.27 7.34 3.81; C 10.89 6.30 2.81; C 11.81 5.42 2.05; C 10.99 4.20 1.77; C 9.61 4.52 2.06; C 9.61 5.83 2.72"}}], "denser_layers": "The search stopped once further copies bound over 3.5 eV more weakly than a lone one on PET-MAD. Beyond 7 in the cell further copies bind over 3.5 eV more weakly than a lone one in rev-vdW-DF2, so those rows are forced packings. A real layer may saturate well before that.", "whether_the_methods_agree_on_further_copies": {"margin_eV": 0.05, "on_each_member's_sign": {"agree": 7, "disagree": 0}, "on_each_pair's_order": {"agree": 15, "disagree": 2, "too_close_to_tell": 4}}, "run_times": ["a search for a fragment's layers with the learned potential PET-MAD (256 atoms): 5,606 s on 16 vCPUs (Intel Xeon).", "anneals by molecular dynamics, and relaxations with a learned potential, and not DFT, 7 runs (128 to 240 atoms): 91 to 144 s each on one shared H100.", "relaxations with a learned potential, and not DFT, 7 runs (128 to 240 atoms): 2 to 5 s each on one shared H100.", "rev-vdW-DF2 relaxation of a slab in our DFT code, 31 runs (112 to 240 atoms): 81 to 1,314 s each on 16 vCPUs (AMD EPYC, Intel Xeon).", "rev-vdW-DF2 single point on a slab in our DFT code, with a search for lower electronic states, 9 runs (112 to 240 atoms): 55 to 738 s each on 16 vCPUs (AMD EPYC).", "r²SCAN+rVV10 single point on a slab in our DFT code, with a search for lower electronic states, 8 runs (112 to 240 atoms): 202 to 358 s each on 16 vCPUs (AMD EPYC).", "optB88-vdW single point on a slab in our DFT code, with a search for lower electronic states, 8 runs (112 to 240 atoms): 76 to 112 s each on 16 vCPUs (AMD EPYC).", "RPBE single point on a slab in our DFT code, with a search for lower electronic states, 8 runs (112 to 240 atoms): 48 to 80 s each on 16 vCPUs (AMD EPYC)."]}